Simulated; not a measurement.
{"formula": "CsCu2I3", "space_group": "Cmcm", "property": "relaxed structure and ground state", "method": {"name": "r²SCANh", "program": "dft", "in_general": "The crystal is relaxed with density functional theory in a plane-wave PAW code, using r²SCANh, a hybrid of r²SCAN with a tenth of exact exchange, with spin. DFT starts from a learned potential's guess (PET-MAD or PET-OMat) where that lies near the starting structure, and from the starting structure too where the guess goes far. A few collinear magnetic orders are tried wherever a moment survives, and the relaxation keeps the starting symmetry unless such an order lowers it. All this is at 0 K, for perfectly ordered crystals, without zero-point energy, spin–orbit coupling, a Hubbard U or long-range dispersion forces. Here r²SCAN relaxes each crystal first and searches its magnetic orders. r²SCANh then relaxes it again on a coarser k-mesh, and its energy is corrected to the usual mesh by the change that r²SCAN shows between the two. That leaves an error of about 2 meV per atom in an insulator, and up to 20 in a metal. Where both functionals give a crystal no moments and a gap of over 0.15 eV, and r²SCAN shows that the coarser mesh displaces its structure, that is corrected in the same way.", "caveats": ["Spin–orbit coupling, which is left out, may narrow this gap. In our tests on 207 iodides, pooled over methods from PBE and r²SCAN to hybrids and G₀W₀, it took 0.2 eV off the gap in the median, and up to 0.5."]}, "values": {"volume_Å3_per_atom": 35.85, "density_g_per_cm3": 4.95, "formation_energy_eV_per_atom": -0.817, "band_gap_eV": 3.11, "least_direct_gap_eV": 3.11, "magnetic_order": "none"}, "structure": {"cell": {"a": 10.181, "b": 13.427, "c": 6.295}, "sites": [["Cs", "4c", 0, 0.1654, 0.25], ["Cu", "8e", 0.3688, 0, 0], ["I", "4c", 0, 0.6245, 0.25], ["I", "8g", 0.2235, 0.887, 0.25]], "relaxed_in": "r²SCANh", "starting_structure": "a measured one from the Crystallography Open Database", "before_relaxation": {"space_group": "Cmcm", "cell": {"a": 10.548, "b": 13.172, "c": 6.097}, "sites": [["Cs", "4c", 0, 0.1722, 0.25], ["Cu", "8e", 0.351, 0, 0], ["I", "4c", 0, 0.6204, 0.25], ["I", "8g", 0.217, 0.881, 0.25]]}}, "measured": ["Measured at an unlisted temperature: a = 10.548 Å, b = 13.172 Å and c = 6.097 Å (Jiang et al., RSC Advances, 2023; COD 7246302). The relaxed volume is 1.6% larger. In the measured cell, the relaxed fractional coordinates put every atom within 0.19 Å of its measured place. One Cu atom's 3 nearest Cu in the measured crystal lie at a mean of 3.08 Å, and in the relaxed one the same atoms lie at a mean of 2.99 Å. Either the calculation or the measurement may be at fault, since published coordinates are often much less sure than the cell."], "notes_on_the_results": {"notes": ["Relaxed CsCu₂I₃: space group Cmcm, 12 atoms in the primitive cell, 35.85 Å³ per atom, 4.95 g/cm³", "Neighbours: Cs has 10 I at 3.95 to 4.38 Å [2 more I at 5.12 Å]. Cu has 4 I (2 at 2.64 and 2 at 2.66 Å) and 3 Cu (1 at 2.67 and 2 at 3.15 Å) [CuI₄ tetrahedron, angles 106 to 120°]. I1 has 4 Cu at 2.66 Å and 2 Cs at 4.23 Å. I2 has 2 Cu at 2.64 Å (73° apart) and 4 Cs (2 at 3.95, 1 at 4.10 and 1 at 4.38 Å).", "DFT ends in this structure both from the starting structure and from a learned potential's guess. Those two relaxations were in r²SCAN, from whose result r²SCANh went on.", "Formation energy: −0.817 eV per atom, from bcc Cs (space group Im-3m), fcc Cu (space group Fm-3m) and solid I₂ (space group Cmce).", "Magnetism: no moments.", "r²SCAN had relaxed the crystal to 35.73 Å³ per atom.", "Band gap (r²SCANh): 3.11 eV, direct, at Γ. Spin–orbit coupling, which is left out, may narrow this gap. In our tests on 207 iodides, pooled over methods from PBE and r²SCAN to hybrids and G₀W₀, it took 0.2 eV off the gap in the median, and up to 0.5. On this structure r²SCAN's gap is 2.36 eV, and direct."]}, "run_times": {"this_calculation": ["r²SCAN single point, 4 runs (12 atoms): from 6 s (3×3×3 k-mesh) to 23 s (24 k-points, spin-polarised) on 4 vCPUs, summing to 65 s.", "r²SCAN relaxation, 2 runs (12 atoms): 19 s (24 k-points, 7 steps) and 23 s (16 k-points, 8 steps) on 4 vCPUs (AMD EPYC).", "r²SCAN relaxation (12 atoms, 90 k-points, 2 steps): 9 s on 16 vCPUs (AMD EPYC).", "r²SCANh relaxation (12 atoms, 3×3×3 k-mesh, 6 steps): 77 s on 16 vCPUs (AMD EPYC).", "r²SCAN single point with band energies (12 atoms, 24 k-points, bands at 48 k-points): 11 s on 16 vCPUs (Intel Xeon).", "r²SCAN single point with band energies (12 atoms, 24 k-points, bands at 4 k-points): 7 s on 4 vCPUs (AMD EPYC).", "r²SCANh single point (12 atoms, 36 k-points): 20 s on 16 vCPUs (AMD EPYC).", "Together these used 39 vCPU-minutes."]}}